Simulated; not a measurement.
{"formula": "Zn2Mo3O8", "space_group": "P6_3mc", "property": "effective masses", "method": {"name": "r²SCAN+U without spin–orbit coupling or phonons, as the bare bands' conductivity masses, averaged over each edge's carriers at 300 K", "program": "The DFT code and BoltzTraP2 26.3.1"}, "notes": ["A carrier's mass is the harmonic mean over directions.", "The distance to the next band is the least at one k-point, among the states within 0.1 eV of the edge.", "The remaining notes are on the crystal's structure and ground state.", "In our tests on oxides, the gap in r²SCAN with a U missed measured ones by 0.5 eV on average, and was about as often too wide as too narrow.", "A U works against bonds between atoms of Mo or W, and favours moments in their place: in our tests with r²SCAN, it removed the pairs of MoO₂'s measured structure, and took the real La₂Mo₂O₇ from 9 to 67 meV per atom above the hull. This crystal has such bonds, so its energy above the hull is probably too high."], "caution": "Some of these results are doubtful; see the notes after them.", "values": {"electron_mass_mₑ": 8.7, "electron_masses_by_direction_mₑ": {"in the ab plane": 7.4, "along c": 14}, "electron_density_of_states_mass_mₑ": 19, "effective_density_of_conduction_states_at_300_K_per_cm3": 2.1e+21, "conduction_bottom_at": "M", "distance_to_the_next_conduction_band_eV": 0.0, "hole_mass_mₑ": 12, "hole_masses_by_direction_mₑ": {"in the ab plane": 20, "along c": 6.3}, "hole_density_of_states_mass_mₑ": 19, "effective_density_of_valence_states_at_300_K_per_cm3": 2.1e+21, "valence_top_at": "M", "distance_to_the_next_valence_band_eV": 0.0}, "structure": {"cell": {"a": 5.773, "c": 9.91}, "sites": [["Zn", "2b", "1/3", "2/3", 0], ["Zn", "2b", "1/3", "2/3", 0.4318], ["Mo", "6c", 0.1454, 0.8546, 0.6982], ["O", "2a", 0, 0, 0.0554], ["O", "2b", "1/3", "2/3", 0.8039], ["O", "6c", 0.1669, 0.8331, 0.3146], ["O", "6c", 0.4882, 0.5118, 0.5831]], "relaxed_in": "r²SCAN+U (U = 2.7 eV on Mo)", "starting_structure": "a measured one from the Crystallography Open Database"}, "ground_state": {"method": "r²SCAN+U", "program": "dft", "energy_above_hull_meV_per_atom": 94, "magnetic_order": "none"}, "notes_on_the_results": {"notes": ["A check of the slopes at some points suggests that the interpolation makes the holes about 8% too heavy."], "on_the_method": {"known_error": "We have no test on bands as narrow as its electrons' and holes', whose masses depend strongly on the functional and the U, and whose real carriers often hop as small polarons."}}, "run_times": {"this_property": ["r²SCAN+U single point with band energies, 4 runs (26 atoms, 196 k-points): from 14 s (bands at 24 k-points) to 80 s (bands at 320 k-points) on 16 vCPUs, summing to 3.8 min.", "r²SCAN+U single point with band energies (26 atoms, 196 k-points, bands at 2 k-points): 94 s on 4 vCPUs (Intel Xeon).", "BoltzTraP2, band interpolation and Boltzmann transport (26 atoms, 11 bands, 86 irreducible k-points): 7 s on 4 vCPUs (Intel Xeon).", "Together these used 67 vCPU-minutes."]}}